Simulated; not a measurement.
{"property": "hyperfine couplings of a paramagnetic defect, as ESR and ENDOR would see them", "host": "silicon", "formula": "Si", "defect": "Cl on a site of Si", "symbol": "Cl_Si", "charge": 2, "spin_S": "1/2", "method": "Every coupling is calculated by DFT, and not measured, in the plane-wave PAW program VASP 6.6.1 (a patched build), with the tensors as in Szász, Hornos, Marsman and Gali (Phys. Rev. B 88, 075202). Each is under its method's name: the screened hybrid HSE06; DD-PBE0, an unscreened hybrid with a share of 1/ε∞ = 0.089 of exact exchange (with ε∞ from HSE06 in our DFT code); the meta-GGA r²SCAN; or the GGA PBEsol. With less exact exchange a trapped carrier tends to spread further. The cell has 216 sites, on r²SCAN's lattice from our DFT code, with the Γ point alone, a cutoff of 280 eV and the PAW files Cl_GW and Si_GW. The starting structure and the spin came from an earlier search over sites, shapes and spins, in r²SCAN and HSE06 in our DFT code. HSE06 relaxed it at that spin, aiming at forces under 0.05 eV/Å. Each method was then made self-consistent at that one structure and spin, from HSE06's orbitals. To show the one k-point's error, which is probably smaller in the hybrids, PBEsol was also run on a 2×2×2 Monkhorst–Pack mesh. It leaves out the frozen core's polarisation at Cl and Si. The calculation is scalar-relativistic, with no spin–orbit coupling, and so has no g shift and no orbital term. It has no vibrations either. Nuclear spins, moments and abundances are from EasySpin's table, after Stone (IAEA INDC(NDS)-0658 and 0650).", "lab_check": "For nuclei other than transition-metal guests' own, the method passed its check against 73 measured couplings of 45 centres: HSE06's median error in a coupling's size was 7%, with 65 within 30%. DD-PBE0's was 7%, r²SCAN's 10% and PBEsol's 19%. HSE06's median error in 16 measured quadrupole couplings' sizes was 8%, and 58 of 71 centres had the point group of their source's model. Signs weren't checked, and many of the measured values were read from abstracts or from others' tables. Another 8 measured centres have no finished calculation.", "known_error": "In tests in HSE06 on a few centres, the largest coupling of the atom with the most spin changed by up to 7% in a cell twice as large (5 centres, in SiC, AlN, Si₃N₄ and HfO₂), by up to 3% with a higher cutoff and finer grids (9 centres), and by under 1% when relaxed further (10). In the first two of those tests, weaker couplings changed by up to 11% and 6%. All of those were at the Γ point. For five more centres in smaller cells of InGaZnO₄, In₂O₃ and ZnO, three of them at a mean-value point, the higher cutoff and finer grids changed none by over 4%. In narrower gaps the spin reaches further, and the errors are larger: for Se⁺ in Si, in PBEsol, 512 sites on a mesh changed the nearest Si's coupling by about 20%, and a weaker one by over a factor of two. Each PAW file was tested on a few small radicals or free ions, against all-electron X2C in PySCF in the same functional, with the coupling's operator by our own code. Each isotope below has VASP's error in a for the worst test with s-like spin, and for the worst with pure p or d spin, whose a comes from polarisation alone, where there was such a test. Those errors are percentages of the all-electron HSE06 value, and a positive one lies on the side away from zero. With p or d spin, much of r²SCAN's and PBEsol's difference from HSE06 in a is this error in the core's treatment, so b and the atoms' spins compare the functionals more fairly. The field gradients weren't tested in that way. Quadrupole couplings of B, Zn, Ga, Ge and In may be somewhat off. Searching 47 defects again, with three times the random moves, found a state that was over 0.1 eV lower at 5 of their 154 stable charges (3%), all in oxides.", "definitions": "Couplings are for H = S·A·I, with the state's whole spin S, and include the sign of the isotope's magnetic moment. The isotropic part a is the contact term. The axial part b is half of the dipolar principal value of largest size, so an axial tensor has a + 2b along its axis and a − b across it. At g = 2, 28.0 MHz splits a line by 1 mT. Vzz is the electric field gradient's principal value of largest size, and η is |Vxx − Vyy|/|Vzz|. In the methods other than HSE06, b and Vzz are from the principal values whose axes lie nearest to HSE06's. An atom's spin is the net spin, in electrons, of all the space that is nearer to it than to any other atom, so a vacancy's is shared among its neighbours. The parts by angular momentum are those within its PAW sphere, which misses much of a diffuse orbital and can take in some of a neighbour's. Places are in Å from the defect's middle. They and the axes are in the Cartesian frame of the primitive cell below. A small v is a vacancy.", "notes": ["In PBEsol most of the spin has spread or moved to other atoms than HSE06's, as when the level falls in a band, so the values there aren't of the same state."], "structure_in_HSE06": {"in_words": "One Cl lies 0.32 Å from a 4-fold site of Si, with 4 Si at 2.39 to 2.99 Å.", "atoms_as_element_x_y_z_spin": ["Cl 0.00 0.00 0.00 0.05", "Si -1.45 -1.47 1.21 0.07", "Si 1.52 1.50 1.23 0.07", "Si -1.57 1.62 -1.93 0.24", "Si 1.64 -1.60 -1.93 0.24"]}, "spin_on_all_atoms_by_element": {"HSE06": {"Cl": 0.05, "Si": 0.94}, "DD-PBE0": {"Cl": 0.05, "Si": 0.95}, "r²SCAN": {"Cl": 0.06, "Si": 0.94}, "PBEsol": {"Cl": 0.02, "Si": 0.98}, "PBEsol on the mesh": {"Cl": 0.05, "Si": 0.95}}, "isotopes": {"³⁵Cl": {"I": "3/2", "γ/2π_MHz/T": 4.177, "Q_barn": -0.0817, "natural_abundance_percent": 75.78, "tests_on_radicals": {"with s-like spin": {"all_electron_a_in_HSE06_MHz": 75.1, "VASP's_error_percent": {"HSE06": 2, "r²SCAN": -10, "PBEsol": 9}}, "with pure p spin": {"all_electron_a_in_HSE06_MHz": -17.0, "VASP's_error_percent": {"HSE06": -28, "r²SCAN": 82, "PBEsol": -97}}, "VASP's_error_in_b_in_HSE06_percent": 0}}, "²⁹Si": {"I": "1/2", "γ/2π_MHz/T": -8.465, "natural_abundance_percent": 4.6832, "tests_on_radicals": {"with s-like spin": {"all_electron_a_in_HSE06_MHz": -416, "VASP's_error_percent": {"HSE06": 1, "r²SCAN": -5, "PBEsol": 2}}, "with pure p spin": {"all_electron_a_in_HSE06_MHz": -145, "VASP's_error_percent": {"HSE06": 3, "r²SCAN": -15, "PBEsol": 8}}, "VASP's_error_in_b_in_HSE06_percent": -1}}}, "about_the_shells": "No symmetry was imposed on the runs. The approximate point group has those of the crystal's operations that keep the nearby atoms within 0.07 Å (0.2 Å in a flexible network, if its bonds match), and the main spins and their couplings within 15%, in HSE06 or on a mesh if one was run. Spins and tensors are averaged over it, since the supercell and its k-point often have less symmetry than the defect. Where they split like nuclei by more than that, the group found is too low. A shell is the nuclei of one element that lie about as far from the defect's middle and whose principal values match within about 5% of the largest, by symmetry or by chance. Its values are their mean, and its place, neighbours and axis are those of one of them. Only the defect's own atoms, those with the most spin and the most strongly coupled are given, and none that lies nearly as close to the defect's image in the next cell. The values are for one frozen structure, whose spin can be gathered on fewer atoms than ESR finds. A real centre that hops or tunnels between like distortions shows their average, and one on another of the host's sites may differ.", "approximate_point_group": "C2v", "shells": [{"nucleus": "³⁵Cl", "count": 1, "role": "the defect's own", "place_Å": "0.00 0.00 0.00", "from_the_nearest_atom_with_the_most_spin_Å": 2.97, "neighbours": "2 Si at 2.39 to 2.47 Å", "spin_on_each_atom": {"HSE06": 0.054, "DD-PBE0": 0.053, "r²SCAN": 0.055, "PBEsol": 0.016, "PBEsol on the mesh": 0.05}, "spin_in_its_sphere_in_HSE06": {"s": 0.027, "p": -0.008, "d": 0.001}, "isotropic_a_MHz": {"HSE06": 253, "DD-PBE0": 244, "r²SCAN": 249, "PBEsol": 73.2, "PBEsol on the mesh": 220}, "axial_b_MHz": {"HSE06": -0.66, "DD-PBE0": -0.74, "r²SCAN": -1.6, "PBEsol": -0.42, "PBEsol on the mesh": -0.36}, "principal_values_in_HSE06_MHz": [254, 254, 252], "quadrupole_coupling_eQVzz/h_MHz": {"HSE06": -24.1, "DD-PBE0": -23.9, "r²SCAN": -24.4, "PBEsol": -23.3, "PBEsol on the mesh": -23.0}, "η_in_HSE06": 0.74}, {"nucleus": "²⁹Si", "count": 2, "role": "the one with the most spin in HSE06", "place_Å": "1.64 -1.60 -1.93", "neighbours": "3 Si at 2.31 to 2.32 Å", "spin_on_each_atom": {"HSE06": 0.24, "DD-PBE0": 0.214, "r²SCAN": 0.259, "PBEsol": 0.029, "PBEsol on the mesh": 0.184}, "spin_in_its_sphere_in_HSE06": {"s": 0.007, "p": 0.085}, "isotropic_a_MHz": {"HSE06": -44.8, "DD-PBE0": -36.3, "r²SCAN": -81.9, "PBEsol": -6.46, "PBEsol on the mesh": -32.5}, "axial_b_MHz": {"HSE06": -27.0, "DD-PBE0": -24.8, "r²SCAN": -30.2, "PBEsol": -3.35, "PBEsol on the mesh": -21.5}, "principal_values_in_HSE06_MHz": [-98.9, -17.8, -17.7], "axis_of_b_in_HSE06": "-0.56 0.56 0.61"}, {"nucleus": "²⁹Si", "count": 2, "place_Å": "1.52 1.50 1.23", "from_the_nearest_atom_with_the_most_spin_Å": 4.42, "neighbours": "3 Si at 2.33 to 2.35 Å and 1 Cl at 2.47 Å", "spin_on_each_atom": {"HSE06": 0.07, "DD-PBE0": 0.078, "r²SCAN": 0.078, "PBEsol": 0.039, "PBEsol on the mesh": 0.073}, "spin_in_its_sphere_in_HSE06": {"s": 0.002, "p": 0.025}, "isotropic_a_MHz": {"HSE06": -10.5, "DD-PBE0": -12.6, "r²SCAN": -24.1, "PBEsol": -10.8, "PBEsol on the mesh": -12.8}, "axial_b_MHz": {"HSE06": -8.01, "DD-PBE0": -9.22, "r²SCAN": -9.13, "PBEsol": -4.45, "PBEsol on the mesh": -8.77}, "principal_values_in_HSE06_MHz": [-26.5, -2.54, -2.5], "axis_of_b_in_HSE06": "0.61 0.61 0.50"}, {"nucleus": "²⁹Si", "count": 2, "place_Å": "-4.07 4.12 -1.70", "from_the_nearest_atom_with_the_most_spin_Å": 3.54, "neighbours": "4 Si at 2.35 to 2.37 Å", "spin_on_each_atom": {"HSE06": 0.011, "DD-PBE0": 0.011, "r²SCAN": 0.009, "PBEsol": 0.006, "PBEsol on the mesh": 0.011}, "spin_in_its_sphere_in_HSE06": {"s": 0.002, "p": 0.001, "d": 0.001}, "isotropic_a_MHz": {"HSE06": -15.3, "DD-PBE0": -12.9, "r²SCAN": -15.5, "PBEsol": -0.87, "PBEsol on the mesh": -8.43}, "axial_b_MHz": {"HSE06": -0.97, "DD-PBE0": -0.97, "r²SCAN": -1.06, "PBEsol": -0.78, "PBEsol on the mesh": -0.91}, "principal_values_in_HSE06_MHz": [-17.3, -15.0, -13.7], "axis_of_b_in_HSE06": "0.35 -0.35 0.87"}, {"nucleus": "²⁹Si", "count": 4, "place_Å": "0.04 5.47 -5.78", "from_the_nearest_atom_with_the_most_spin_Å": 5.68, "neighbours": "4 Si at 2.35 to 2.36 Å", "spin_on_each_atom": {"HSE06": 0.009, "DD-PBE0": 0.009, "r²SCAN": 0.01, "PBEsol": 0.006, "PBEsol on the mesh": 0.01}, "spin_in_its_sphere_in_HSE06": {"s": 0.002, "p": 0.003}, "isotropic_a_MHz": {"HSE06": -13.7, "DD-PBE0": -12.7, "r²SCAN": -14.3, "PBEsol": -2.18, "PBEsol on the mesh": -10.6}, "axial_b_MHz": {"HSE06": -0.98, "DD-PBE0": -1.02, "r²SCAN": -1.17, "PBEsol": -0.86, "PBEsol on the mesh": -1.07}, "principal_values_in_HSE06_MHz": [-15.6, -12.8, -12.6], "axis_of_b_in_HSE06": "0.65 0.52 -0.56"}, {"nucleus": "²⁹Si", "count": 4, "place_Å": "1.41 -4.09 -4.43", "from_the_nearest_atom_with_the_most_spin_Å": 3.54, "neighbours": "4 Si at 2.35 to 2.37 Å", "spin_on_each_atom": {"HSE06": 0.011, "DD-PBE0": 0.011, "r²SCAN": 0.01, "PBEsol": 0.006, "PBEsol on the mesh": 0.012}, "spin_in_its_sphere_in_HSE06": {"s": 0.002, "p": 0.001, "d": 0.001}, "isotropic_a_MHz": {"HSE06": -14.1, "DD-PBE0": -12.5, "r²SCAN": -15.4, "PBEsol": -1.45, "PBEsol on the mesh": -8.68}, "axial_b_MHz": {"HSE06": -0.73, "DD-PBE0": -0.79, "r²SCAN": -0.73, "PBEsol": -0.75, "PBEsol on the mesh": -0.86}, "principal_values_in_HSE06_MHz": [-15.5, -13.9, -12.8], "axis_of_b_in_HSE06": "0.78 -0.37 -0.50"}, {"nucleus": "²⁹Si", "count": 2, "place_Å": "-5.43 5.47 -0.32", "from_the_nearest_atom_with_the_most_spin_Å": 5.68, "neighbours": "4 Si at 2.35 to 2.36 Å", "spin_on_each_atom": {"HSE06": 0.006, "DD-PBE0": 0.005, "r²SCAN": 0.005, "PBEsol": 0.004, "PBEsol on the mesh": 0.008}, "spin_in_its_sphere_in_HSE06": {"s": 0.001, "p": 0.001}, "isotropic_a_MHz": {"HSE06": -12.0, "DD-PBE0": -11.2, "r²SCAN": -12.0, "PBEsol": -1.83, "PBEsol on the mesh": -8.73}, "axial_b_MHz": {"HSE06": -0.6, "DD-PBE0": -0.49, "r²SCAN": -0.61, "PBEsol": 0.33, "PBEsol on the mesh": -0.77}, "principal_values_in_HSE06_MHz": [-13.2, -11.7, -11.1], "axis_of_b_in_HSE06": "-0.40 0.40 0.83"}, {"nucleus": "²⁹Si", "count": 2, "place_Å": "1.39 1.37 -4.44", "from_the_nearest_atom_with_the_most_spin_Å": 3.89, "neighbours": "4 Si at 2.35 to 2.36 Å", "spin_on_each_atom": {"HSE06": 0.006, "DD-PBE0": 0.005, "r²SCAN": 0.005, "PBEsol": 0.002, "PBEsol on the mesh": 0.007}, "spin_in_its_sphere_in_HSE06": {"s": 0.001, "p": 0.001}, "isotropic_a_MHz": {"HSE06": -9.24, "DD-PBE0": -7.75, "r²SCAN": -8.61, "PBEsol": -0.62, "PBEsol on the mesh": -7.5}, "axial_b_MHz": {"HSE06": -0.81, "DD-PBE0": -0.68, "r²SCAN": -0.85, "PBEsol": 0.01, "PBEsol on the mesh": -0.68}, "principal_values_in_HSE06_MHz": [-10.9, -9.03, -7.83], "axis_of_b_in_HSE06": "0.32 0.32 0.89"}], "agreement_between_methods": {"about": "Each is against HSE06. The overlap is 1 − Σ|s − s′|/Σ(|s| + |s′|) over all atoms, and is 1 where their spins are the same. The counts and the mean are over the shells above that have a principal value of 5 MHz or more in HSE06, and the mean is of the changes' sizes, in the principal value whose axis lies nearest to that of HSE06's largest.", "DD-PBE0": {"overlap_of_the_atoms'_spins": 0.95, "shells_with_the_same_sign_of_a": "8 of 8", "same_strongest_shell": true, "mean_change_in_the_largest_principal_value_percent": 11}, "r²SCAN": {"overlap_of_the_atoms'_spins": 0.93, "shells_with_the_same_sign_of_a": "8 of 8", "same_strongest_shell": true, "mean_change_in_the_largest_principal_value_percent": 16}, "PBEsol": {"overlap_of_the_atoms'_spins": 0.42, "shells_with_the_same_sign_of_a": "8 of 8", "same_strongest_shell": true, "mean_change_in_the_largest_principal_value_percent": 76}}, "host_crystal": {"space_group": "Fd-3m", "primitive_cell_Å": ["0.0000 2.7221 -2.7221", "-2.7221 -2.7221 0.0000", "0.0000 2.7221 2.7221"], "supercell_matrix": [[-3, -6, -3], [-3, 0, 3], [-3, 0, -3]], "nearest_image_Å": 16.3}, "run_times": ["a rough start in PBEsol or PBEsol+U, an HSE06 relaxation, and the couplings in HSE06 and then in the three other methods, and in PBEsol on a mesh, in VASP (216 atoms): 4,106 s on 32 vCPUs (AMD EPYC)."]}